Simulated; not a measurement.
{"title": "Selective deposition: binding and first reactions of HfCpCl₃ [trichloro(cyclopentadienyl)hafnium] on Cu₂O(100) with 5.6 bridging OH per nm² (a model of copper's native oxide)", "notation": "A star marks what is bound to the surface. Cp is cyclopentadienyl.", "series": [{"series": "Selective deposition: HfCpCl₃ [trichloro(cyclopentadienyl)hafnium] on each surface", "what_changes": "the surface"}, {"series": "Selective deposition: each precursor on Cu₂O(100) with 5.6 bridging OH per nm² (a model of copper's native oxide)", "what_changes": "the precursor"}], "method": {"slab": "The slab was cut from the bulk crystal, with 4 planes of Cu, and an H on each outer O of both sides, so that every Cu is Cu(I) with two bonds. The whole slab was relaxed, and its lower half then held. Three anneals of 1.5 ps from 550 K in r²SCAN+rVV10 found no lower form. For this record DFT relaxed all but the 56 held atoms of the slab's 120 (Cu₆₄H₁₆O₄₀), in a periodic cell of 11.96 by 11.96 Å at 90° (1.43 nm²) that is 30 Å high.", "dft": "Plane-wave PAW DFT, with a cutoff of 540 eV (around which the plane waves fade out), the Γ point alone, Gaussian smearing of 0.01 eV and a dipole correction. Each gas is one molecule in a box, at the same cutoff. Structures were converged on r²SCAN+rVV10's own forces, to 0.03 eV/Å unless a doubt says otherwise, by our optimiser, in which a learned potential only chooses the next point. Each energy is then a single point with a search for lower electronic states, magnetic ones included. The values in HSE06-D3(BJ), optB88-vdW and rev-vdW-DF2 are such single points on r²SCAN+rVV10's structures, and not those methods' own minima or saddles. ωB97M-V was run only where r²SCAN+rVV10 gives the slab a gap of over 1.2 eV in all the states concerned.", "search_for_poses": "Poses of the whole molecule were proposed by the learned potential PET-MAD-S 1.6.0 and another learned potential, from 240 starts and by brief heating. DFT relaxed 7 of the lowest. The bound state is the lowest that stayed whole, of those and of the reactions' own starts, and a lower one may exist.", "search_for_reactions": "The sorts of reaction were chosen by rule, from the molecule's groups and the face's sites. Each was searched with the potential PET-MAD (PET-MAD-S 1.6, learned from r²SCAN without spin), with D3(BJ) added, from many docked starts at a few sites of each kind and from the lowest poses, by climbing from half-made bonds and by driving them. A second search with a learned potential proposed further paths. DFT followed the likeliest paths of the likeliest sorts, going by their tops and by how firmly their products are held. A product is its own path's, and a lower one may lie at another site. A saddle has a negative curvature in DFT, and was followed down on both sides. No barrier was searched for between the gas, the bound state and a path's own start. A lower path, or another reaction altogether, may exist.", "warnings": "The optimiser's points go through the program's interface for dynamics, which can warn of a trajectory's energy whenever the search jumps to an unrelated structure. A real change of electronic state at a given structure shows against its single point, and is then listed as a doubt.", "states": "All of these are r²SCAN+rVV10's, unless a key names another method. An atom's number is its place in the cell, and a bonded neighbour is any atom within about 1.3 times the sum of the covalent radii, which at a saddle can be a mere contact. Energies count from the surface before the step, with any arriving gas far away. An imaginary wavenumber is from DFT's curvature along a direction that the optimiser's model gave, so its size is a lower limit. A slab's gap and edges are those of the whole thin slab at its k-points, surface states and underside included, so they aren't the material's own. Where a molecule has no bound empty level, its LUMO is a state of its box. The dipole is the whole cell's, and is positive where its positive end is on top. Lists of vibrations hold the other atoms still, and so can give a smaller imaginary one. Positions are those of the molecule and the atoms that hold it, with the vacuum along +z."}, "known_errors": ["This method's transition states missed our check against measurements: r²SCAN+rVV10 put 18 of 19, mostly of small molecules on silicon and metals, lower against the gas than experiments do, and was off by 0.38 eV on average (76% of their mean size, or 3.7 decades in a rate at 250 °C), and rev-vdW-DF2 by 0.30 eV (59%). A second check judged r²SCAN+rVV10's mean errors by pass marks that we fixed beforehand. Its measurements are mostly of small molecules, and its desorptions mostly of weakly bound ones, near 200 K. The 55 free-energy barriers to desorption from metals were 22% off, mostly too high, which passes, but is no better than guessing one value for all (rev-vdW-DF2 was 30% off, mostly too low, and misses). Without Au and Ag r²SCAN+rVV10's error is 32%, which would miss. The 31 on bare oxides and graphite were 18% off, which passes (rev-vdW-DF2 was 29% off, and misses). The 20 prefactors of desorption were 1.5 decades off, mostly too high, which only just passes, but is no better than guessing one value for all. The 16 free-energy barriers to a first reaction on metals were 26% off, mostly too low, which misses (rev-vdW-DF2 was 26% off, mostly too low, and misses). The 14 free-energy barriers to a layer's decomposition on metals were 51% off, mostly too high, which misses, and is no better than guessing one value for all (rev-vdW-DF2 was 50% off, and misses). The worst was four times too high, in a perfect layer that left its fragments no free site, and 3 more layers gave no value. The 10 chances that a precursor reacts at a collision were 4.2 decades off, too high in 8, which misses, and is no better than guessing one value for all (rev-vdW-DF2 was 4.0 decades off, too high in 8, and misses). About half of those references are our estimates from the dose that saturates a face, whereas the calculation is for its best site. The 12 chances that H₂ or CH₄ reacts at a collision with a metal were 1.6 decades off, too high in 12, which passes (rev-vdW-DF2 was 1.0 decades off, too high in 10, and passes). The 43 full layers' densities were 27% off, which misses. On metals the outcome was right for 42 of 43 molecules that react on heating, and 18 of 27 that leave whole, which misses. Another 5 of its slowest cases hadn't ended. No rate was checked for a precursor of Mo, Ru or Hf, on a native oxide, or for any precursor on a layer.", "In r²SCAN+rVV10, 39 bound states moved by 0.02 eV on average (1% of the binding), and by 0.2 eV at most. The tops of 34 fastest reactions moved by 0.11 eV (11% of the barrier): four were lower by 0.1 to 0.5 eV, and three were higher, the worst by 0.8 and 1.2 eV. Once a slower reaction's top fell by 0.5 eV, which made it the fastest. Both searches share their potentials and their rules for sites, so they can miss the same path.", "Outside the rates, energies are electronic ones, extrapolated to no smearing, with no zero-point, thermal or entropy terms and no spin–orbit coupling. They hold for this slab and coverage, and the slab's size wasn't varied for this case.", "The face is one ideal slab, without steps, defects or impurities other than any that its description names, and it carries one such molecule in each cell.", "These are calculated steps on ideal slabs, and no forecast of whether or where a film grows, even where the methods agree. A rule that we built on such steps called 22 of 50 published cases of selective deposition rightly (44%), where always saying “no selectivity” gets 25."], "doubts": ["A real native oxide is disordered, can have Cu(II) at its top, and has the metal beneath it. This slab has none of those, and no Cu that lacks a bond.", "Some of these results are doubtful; see the notes after them."], "binding": {"value": {"quantity": "adsorption energy, which is negative where it binds. With its sign turned it's the barrier to desorption, if none lies in the way of adsorption", "eV": {"r²SCAN+rVV10": -1.49, "HSE06-D3(BJ)": -1.59, "optB88-vdW": -1.26, "rev-vdW-DF2": -1.06}, "agreement": "The slab's 4 methods with dispersion agree on the sign, and span 0.53 eV, or 36% of r²SCAN+rVV10's value."}, "relaxed_poses_above_the_lowest_in_r²SCAN+rVV10_eV": "0.00, 0.00, 0.03, 0.03, 0.03, 0.03, 0.10. These are the relaxations' own energies, before any search for a lower magnetic state.", "held_by": "1 bond between its Hf and the face's O, 1 bond between its Cl and the face's Cu and 2 hydrogen bonds between its Cl and the face's H", "shortest_distances_Å": {"its Hf to the face's O": 2.04, "its Cl to the face's Cu": 2.19, "its Cl to the face's H": 2.35}, "its_most_stretched_bond": "Hf–Cl, by 11%", "states": {"the surface alone": {"bonded_neighbours_Å": {"Cu83": "O76 1.84, O99 1.85", "O99": "H115 0.97, Cu83 1.85, Cu91 1.85"}, "bader_charges_e": {"Cu83": 0.59, "O99": -1.16}, "gap_eV": {"r²SCAN+rVV10": 1.15, "HSE06-D3(BJ)": 2.39}, "band_edges_from_the_vacuum_eV": {"r²SCAN+rVV10": {"highest_filled": -4.16, "lowest_empty": -3.0}, "HSE06-D3(BJ)": {"highest_filled": -4.9, "lowest_empty": -2.51}}, "dipole_e_Å": 0.01}, "the free molecule": {"bonded_neighbours_Å": {"Hf121": "Cl134 2.33, Cl132 2.33, Cl133 2.33, C122 2.47, C125 2.48, C124 2.48, C123 2.48, C126 2.48", "Cl132": "Hf121 2.33"}, "bader_charges_e": {"Hf121": 2.33, "Cl132": -0.63}, "homo_lumo_gap_eV": {"r²SCAN+rVV10": 4.69, "HSE06-D3(BJ)": 5.51}}, "the bound molecule": {"bonded_neighbours_Å": {"Cu83": "O76 1.87, Cl132 2.19, Cu67 2.64, Cu96 2.72, Cu64 2.81", "O99": "H115 0.98, Cu91 1.87, Hf121 2.04", "Hf121": "O99 2.04, Cl134 2.41, Cl133 2.45, Cl132 2.58, C125 2.46, C126 2.47, C124 2.48, C123 2.50, C122 2.51", "Cl132": "Cu83 2.19, Hf121 2.58"}, "bader_charges_e": {"Cu83": 0.54, "O99": -1.27, "Hf121": 2.41, "Cl132": -0.66, "sum over the atoms from the gas": -0.06}, "gap_eV": {"r²SCAN+rVV10": 1.13, "HSE06-D3(BJ)": 2.36}, "dipole_e_Å": 0.2}}, "vibrations": {"method": "r²SCAN+rVV10, harmonic, with imaginary wavenumbers written as negative", "moving_atoms": "C5H6Cl3HfO", "zero_point_energy_less_the_reactants_eV": 0.03, "wavenumbers_per_cm": [3366, 3249, 3237, 3234, 3223, 3219, 1471, 1465, 1394, 1390, 1288, 1149, 1088, 1087, 1041, 1034, 1031, 935, 925, 862, 861, 846, 838, 833, 736, 628, 624, 597, 415, 310, 307, 289, 276, 275, 250, 227, 197, 156, 142, 129, 117, 81, 68, 55, 52, 34, 31, 14]}, "positions_Å": "Cu64 1.56 2.95 11.87; Cu67 1.43 -0.01 11.81; O76 3.05 2.84 12.97; Cu83 2.63 1.22 13.81; Cu91 3.76 -2.21 14.38; Cu96 -0.06 1.57 13.81; O99 4.49 -1.60 15.99; H115 5.35 -2.07 16.08; Hf121 4.05 0.09 17.06; C122 2.79 0.68 19.14; C123 2.17 -0.48 18.61; C124 3.11 -1.54 18.68; C125 4.31 -1.03 19.23; C126 4.10 0.35 19.52; H127 2.34 1.66 19.20; H128 1.17 -0.54 18.21; H129 2.96 -2.54 18.32; H130 5.22 -1.57 19.38; H131 4.85 1.03 19.91; Cl132 2.06 -0.13 15.43; Cl133 3.73 2.47 16.60; Cl134 6.44 0.41 17.15"}, "reactions": [{"sort": "exchange of its Cl with the face's O–H", "equation": "O–H* + HfCpCl₃ → O–Hf(C₅H₅)Cl₂* + HCl", "reacting_bonds": {"where_the_path's_search_began": "at an OH bonded to two Cu, with that group's own hydrogen, from a start that also touches an OH bonded to two Cu", "bonds_to_form": ["H119–Cl133", "Hf121–O103"], "bonds_to_break": ["O103–H119"], "pairs_that_the_search_drew_together": ["Hf121–O100"], "bonds_free_to_break_or_stay": ["Hf121–Cl133"]}, "outcome": "One saddle was found on the path. DFT relaxed another start at this site to a minimum with the by-product still adsorbed, and that gives the products on the surface. No way to it was joined.", "values": [{"quantity": "barrier, from the bound molecule to the highest saddle", "eV": {"r²SCAN+rVV10": 0.75, "HSE06-D3(BJ)": 0.71, "optB88-vdW": 0.63, "rev-vdW-DF2": 0.65}, "agreement": "The slab's 4 methods with dispersion span 0.12 eV, or 16% of r²SCAN+rVV10's value."}, {"quantity": "energy of the highest saddle, from the reactants apart", "eV": {"r²SCAN+rVV10": -0.74, "HSE06-D3(BJ)": -0.88, "optB88-vdW": -0.63, "rev-vdW-DF2": -0.41}, "agreement": "The slab's 4 methods with dispersion agree on the sign, and span 0.47 eV, or 64% of r²SCAN+rVV10's value."}, {"quantity": "reaction energy with all the products on the surface, from the reactants apart", "eV": {"r²SCAN+rVV10": -1.09, "optB88-vdW": -1.09, "rev-vdW-DF2": -0.84}}, {"quantity": "reaction energy with the by-product in the gas, from the reactants apart", "eV": {"r²SCAN+rVV10": -0.64, "HSE06-D3(BJ)": -0.86, "optB88-vdW": -0.66, "rev-vdW-DF2": -0.47}, "agreement": "The slab's 4 methods with dispersion agree on the sign, and span 0.39 eV, or 61% of r²SCAN+rVV10's value."}, {"quantity": "desorption energy of the by-product, which includes the surface's relaxation afterwards, with no barrier searched for", "eV": {"r²SCAN+rVV10": 0.45, "HSE06-D3(BJ)": 0.45, "optB88-vdW": 0.43, "rev-vdW-DF2": 0.37}, "agreement": "The slab's 4 methods with dispersion agree on the sign, and span 0.08 eV, or 18% of r²SCAN+rVV10's value."}], "states": [{"state": "the path's start", "is": "a minimum", "energy_eV": -1.29, "lengths_Å": {"H119–Cl133": 2.28, "Hf121–O103": 2.22, "O103–H119": 0.98, "Hf121–O100": 4.88, "Hf121–Cl133": 2.46}, "bonded_neighbours_Å": {"O100": "H116 0.97, Cu84 1.85, Cu92 1.86", "O103": "H119 0.98, Cu87 1.90, Cu95 1.92, Hf121 2.22", "H119": "O103 0.98", "Hf121": "O103 2.22, Cl134 2.36, Cl133 2.46, Cl132 2.47, C123 2.47, C125 2.47, C124 2.48, C126 2.48, C122 2.48", "Cl133": "Hf121 2.46"}, "bader_charges_e": {"O100": -1.16, "O103": -1.24, "H119": 0.59, "Hf121": 2.39, "Cl133": -0.69, "sum over the atoms from the gas": -0.08}, "gap_eV": {"r²SCAN+rVV10": 1.13, "HSE06-D3(BJ)": 2.37}, "dipole_e_Å": -0.32}, {"state": "the saddle", "is": "a saddle", "energy_eV": -0.74, "lengths_Å": {"H119–Cl133": 1.69, "Hf121–O103": 2.04, "O103–H119": 1.11, "Hf121–O100": 4.28, "Hf121–Cl133": 3.47}, "angles_deg": {"O103–H119–Cl133": 167, "Hf121–Cl133–H119": 41, "H119–O103–Hf121": 99, "Cl133–Hf121–O103": 53}, "imaginary_wavenumber_per_cm": 42, "bonded_neighbours_Å": {"O100": "H116 0.97, Cu84 1.85, Cu92 1.86", "O103": "H119 1.11, Cu87 1.91, Cu95 1.93, Hf121 2.04", "H119": "O103 1.11, Cl133 1.69", "Hf121": "O103 2.04, Cl134 2.33, Cl132 2.36, C125 2.45, C126 2.46, C122 2.47, C124 2.48, C123 2.48", "Cl133": "H119 1.69"}, "bader_charges_e": {"O100": -1.16, "O103": -1.26, "H119": 0.57, "Hf121": 2.38, "Cl133": -0.69}, "gap_eV": {"r²SCAN+rVV10": 1.11, "HSE06-D3(BJ)": 2.33}, "dipole_e_Å": 0.02}, {"state": "the path's end", "is": "a minimum", "energy_eV": -0.89, "lengths_Å": {"H119–Cl133": 1.3, "Hf121–O103": 1.94, "O103–H119": 2.02, "Hf121–O100": 3.92, "Hf121–Cl133": 4.02}, "bonded_neighbours_Å": {"O100": "H116 0.97, Cu84 1.84, Cu92 1.86", "O103": "Cu87 1.85, Cu95 1.86, Hf121 1.94", "H119": "Cl133 1.30", "Hf121": "O103 1.94, Cl134 2.36, Cl132 2.39, C125 2.46, C126 2.47, C122 2.48, C124 2.50, C123 2.51", "Cl133": "H119 1.30"}, "bader_charges_e": {"O100": -1.16, "O103": -1.23, "H119": 0.34, "Hf121": 2.38, "Cl133": -0.36}, "gap_eV": {"r²SCAN+rVV10": 1.15, "HSE06-D3(BJ)": 2.39}, "dipole_e_Å": 0.01}, {"state": "the surface after the step", "is": "a minimum", "lengths_Å": {"Hf121–O103": 1.91, "Hf121–O100": 4.06}, "bonded_neighbours_Å": {"O100": "H116 0.96, Cu84 1.84, Cu92 1.86", "O103": "Cu87 1.83, Cu95 1.84, Hf121 1.91", "Hf121": "O103 1.91, Cl134 2.38, Cl132 2.40, C126 2.47, C122 2.47, C125 2.47, C123 2.50, C124 2.50"}, "bader_charges_e": {"O100": -1.16, "O103": -1.22, "Hf121": 2.38}, "gap_eV": {"r²SCAN+rVV10": 1.15, "HSE06-D3(BJ)": 2.4}, "band_edges_from_the_vacuum_eV": {"r²SCAN+rVV10": {"highest_filled": -4.06, "lowest_empty": -2.9}, "HSE06-D3(BJ)": {"highest_filled": -4.78, "lowest_empty": -2.38}}, "dipole_e_Å": 0.09}, {"state": "the leaving gas", "is": "a molecule of HCl", "lengths_Å": {"H119–Cl133": 1.28}, "bonded_neighbours_Å": {"H119": "Cl133 1.28", "Cl133": "H119 1.28"}, "bader_charges_e": {"H119": 0.29, "Cl133": -0.29}, "homo_lumo_gap_eV": {"r²SCAN+rVV10": 7.77, "HSE06-D3(BJ)": 8.29}}, {"state": "the products together on the surface", "bonded_neighbours_Å": {"O100": "H116 0.97, Cu92 1.85, Cu84 1.85", "O103": "Cu87 1.83, Cu95 1.85, Hf121 1.91", "H119": "Cl133 1.33", "Hf121": "O103 1.91, Cl134 2.37, Cl132 2.38, C123 2.47, C122 2.47, C124 2.49, C126 2.50, C125 2.51", "Cl133": "H119 1.33"}, "bader_charges_e": {"O100": -1.16, "O103": -1.22, "H119": 0.41, "Hf121": 2.38, "Cl133": -0.45}, "gap_eV": {"r²SCAN+rVV10": 1.15, "HSE06-D3(BJ)": 2.39}, "dipole_e_Å": -0.05}], "vibrations_at_its_top": {"method": "r²SCAN+rVV10, harmonic, with imaginary wavenumbers written as negative", "moving_atoms": "C5H6Cl3HfO", "zero_point_energy_less_the_reactants_eV": -0.07, "wavenumbers_per_cm": [3239, 3232, 3217, 3193, 3166, 1552, 1466, 1462, 1386, 1384, 1290, 1144, 1101, 1085, 1082, 1040, 1036, 1005, 964, 932, 874, 861, 858, 848, 838, 628, 625, 544, 454, 381, 361, 338, 310, 286, 273, 145, 136, 127, 117, 105, 88, 75, 70, 55, 49, 40, 24, -34]}, "positions_Å": {"the saddle": "Cu84 5.90 4.41 13.87; Cu87 9.07 1.34 13.85; Cu92 5.92 1.59 13.85; Cu95 9.02 -1.34 13.87; O100 5.85 3.00 15.06; O103 9.25 0.02 15.22; H116 4.98 2.97 15.49; H119 10.31 -0.04 15.52; Hf121 8.42 0.24 17.07; C122 8.22 2.70 17.23; C123 7.58 2.17 18.38; C124 8.56 1.53 19.18; C125 9.81 1.65 18.51; C126 9.60 2.38 17.31; H127 7.72 3.21 16.42; H128 6.53 2.22 18.60; H129 8.39 1.00 20.10; H130 10.74 1.22 18.83; H131 10.35 2.61 16.57; Cl132 6.13 -0.12 16.61; Cl133 11.79 -0.11 16.33; Cl134 8.89 -1.74 18.21", "the surface after the step": "Cu84 6.03 4.41 13.89; Cu87 8.86 1.45 13.79; Cu92 6.02 1.58 13.84; Cu95 8.81 -1.38 13.82; O100 6.17 2.99 15.05; O103 8.69 0.05 14.97; H116 5.43 2.94 15.66; Hf121 8.14 -0.11 16.78; C122 8.81 2.17 17.43; C123 8.10 1.66 18.54; C124 8.84 0.59 19.08; C125 10.01 0.43 18.30; C126 10.00 1.42 17.29; H127 8.49 2.98 16.78; H128 7.14 2.01 18.89; H129 8.54 -0.04 19.91; H130 10.77 -0.32 18.45; H131 10.75 1.57 16.52; Cl132 5.75 0.12 16.83; Cl134 8.44 -2.42 17.25"}}, {"sort": "scission of its Hf–Cl bond", "equation": "HfCpCl₃ → Hf(C₅H₅)Cl₂* + Cl*", "outcome": "All the structures that it had calculated, on any proposed path, were then linked to their near neighbours. The top that is given is the highest structure on the lowest such chain from the whole molecule to a product of this sort, perhaps at another site. That product lies at about -1.4 eV in r²SCAN+rVV10, and the one given on the surface is another form, the way to which wasn't searched for. Any doubts or notes on a saddle or a path are the first search's.", "doubts": ["Its top is the highest structure on the lowest way through all that DFT's search calculated, and may be no true saddle."], "values": [{"quantity": "barrier, from the bound molecule to the approximate top", "eV": {"HSE06-D3(BJ)": 0.15, "optB88-vdW": 0.08, "rev-vdW-DF2": 0.05}}, {"quantity": "energy of the approximate top, from the reactants apart", "eV": {"HSE06-D3(BJ)": -1.44, "optB88-vdW": -1.18, "rev-vdW-DF2": -1.01}}, {"quantity": "reaction energy with all the products on the surface, from the reactants apart", "eV": {"r²SCAN+rVV10": -1.84, "HSE06-D3(BJ)": -1.9, "optB88-vdW": -1.57, "rev-vdW-DF2": -1.35}, "agreement": "The slab's 4 methods with dispersion agree on the sign, and span 0.55 eV, or 30% of r²SCAN+rVV10's value."}], "states": [{"state": "the approximate top", "lengths_Å": {"Hf121–O99": 1.89, "Cl132–Cu91": 2.17, "Hf121–Cl132": 3.25, "O99–Cu91": 3.68}, "bonded_neighbours_Å": {"Cu91": "O74 1.87, Cl132 2.17, Cu83 2.57, Cu67 2.66, Cu86 2.79, Cu62 2.80, Cu59 2.83", "O99": "H115 0.98, Hf121 1.89", "Hf121": "O99 1.89, Cl134 2.38, Cl133 2.43, C125 2.47, C124 2.48, C123 2.50, C126 2.51, C122 2.52", "Cl132": "Cu91 2.17, Cu83 2.19"}, "bader_charges_e": {"Cu91": 0.52, "O99": -1.28, "Hf121": 2.42, "Cl132": -0.6}, "gap_eV": {"r²SCAN+rVV10": 1.11, "HSE06-D3(BJ)": 2.31}, "dipole_e_Å": 0.07}, {"state": "the products together on the surface", "bonded_neighbours_Å": {"Cu81": "O74 1.85, Cl132 2.12, Cu65 2.74, Cu94 2.76, Cu62 2.82", "O97": "H113 0.97, Cu89 1.89, Hf121 2.06", "Hf121": "O97 2.06, O100 2.17, Cl134 2.41, Cl133 2.46, C123 2.47, C124 2.47, C122 2.48, C125 2.49, C126 2.49", "Cl132": "Cu81 2.12"}, "bader_charges_e": {"Cu81": 0.54, "O97": -1.24, "Hf121": 2.44, "Cl132": -0.65}, "gap_eV": {"r²SCAN+rVV10": 1.1, "HSE06-D3(BJ)": 2.31}, "dipole_e_Å": -0.01}]}, {"sort": "exchange of its C₅H₅ with the face's O–H", "equation": "O–H* + HfCpCl₃ → O–HfCl₃* + CpH", "reacting_bonds": {"where_the_path's_search_began": "at an OH bonded to two Cu, with that group's own hydrogen", "bonds_to_form": ["H113–C126", "Hf121–O97"], "bonds_to_break": ["O97–H113"], "bonds_free_to_break_or_stay": ["Hf121–C122", "Hf121–C123", "Hf121–C124", "Hf121–C125", "Hf121–C126"]}, "outcome": "One saddle was found on the path.", "values": [{"quantity": "barrier, from the bound molecule to the highest saddle", "eV": {"r²SCAN+rVV10": 1.04, "HSE06-D3(BJ)": 1.15, "optB88-vdW": 0.96, "rev-vdW-DF2": 1.0}, "agreement": "The slab's 4 methods with dispersion span 0.19 eV, or 18% of r²SCAN+rVV10's value."}, {"quantity": "energy of the highest saddle, from the reactants apart", "eV": {"r²SCAN+rVV10": -0.45, "HSE06-D3(BJ)": -0.44, "optB88-vdW": -0.3, "rev-vdW-DF2": -0.06}, "agreement": "The slab's 4 methods with dispersion agree on the sign, and span 0.39 eV, or 87% of r²SCAN+rVV10's value."}, {"quantity": "reaction energy with all the products on the surface, from the reactants apart", "eV": {"r²SCAN+rVV10": -1.13, "HSE06-D3(BJ)": -1.12, "optB88-vdW": -1.03, "rev-vdW-DF2": -0.72}, "agreement": "The slab's 4 methods with dispersion agree on the sign, and span 0.41 eV, or 36% of r²SCAN+rVV10's value."}, {"quantity": "reaction energy with the by-product in the gas, from the reactants apart", "eV": {"r²SCAN+rVV10": -0.8, "HSE06-D3(BJ)": -0.88, "optB88-vdW": -0.79, "rev-vdW-DF2": -0.61}, "agreement": "The slab's 4 methods with dispersion agree on the sign, and span 0.27 eV, or 34% of r²SCAN+rVV10's value."}, {"quantity": "desorption energy of the by-product, which includes the surface's relaxation afterwards, with no barrier searched for", "eV": {"r²SCAN+rVV10": 0.33, "HSE06-D3(BJ)": 0.23, "optB88-vdW": 0.24, "rev-vdW-DF2": 0.11}, "agreement": "The slab's 4 methods with dispersion agree on the sign, and span 0.22 eV, or 67% of r²SCAN+rVV10's value."}], "states": [{"state": "the saddle", "is": "a saddle", "energy_eV": -0.45, "lengths_Å": {"H113–C126": 1.35, "Hf121–O97": 2.07, "Hf121–C122": 3.19, "Hf121–C123": 2.57, "Hf121–C124": 2.66, "Hf121–C125": 3.31, "Hf121–C126": 3.54}, "angles_deg": {"O97–H113–C126": 162, "Hf121–C126–H113": 43, "H113–O97–Hf121": 105, "C122–Hf121–O97": 64, "C123–Hf121–O97": 87, "C124–Hf121–O97": 82, "C125–Hf121–O97": 59, "C126–Hf121–O97": 47}, "imaginary_wavenumber_per_cm": 1088, "bonded_neighbours_Å": {"O97": "Cu89 1.88, Cu81 1.90, Hf121 2.07", "H113": "C126 1.35", "Hf121": "O97 2.07, O100 2.24, Cl132 2.40, Cl133 2.47, Cl134 2.48, C123 2.57, C124 2.66", "C122": "H127 1.08, C123 1.39, C126 1.43", "C123": "H128 1.08, C122 1.39, C124 1.44, Hf121 2.57", "C124": "H129 1.08, C125 1.39, C123 1.44, Hf121 2.66", "C125": "H130 1.08, C124 1.39, C126 1.44", "C126": "H131 1.08, H113 1.35, C122 1.43, C125 1.44"}, "bader_charges_e": {"O97": -1.22, "H113": 0.42, "Hf121": 2.5, "C122": -0.04, "C123": -0.21, "C124": -0.17, "C125": -0.04, "C126": -0.2}, "gap_eV": {"r²SCAN+rVV10": 1.11, "HSE06-D3(BJ)": 2.31}, "dipole_e_Å": -0.49, "other_bonds_since_the_reactants": "O100–Hf121 formed"}, {"state": "the path's end", "is": "a minimum", "energy_eV": -1.13, "lengths_Å": {"H113–C126": 1.1, "Hf121–O97": 1.95, "O97–H113": 2.48, "Hf121–C122": 3.21, "Hf121–C123": 2.73, "Hf121–C124": 2.7, "Hf121–C125": 3.18, "Hf121–C126": 3.57}, "bonded_neighbours_Å": {"O97": "Cu81 1.85, Cu89 1.86, Hf121 1.95", "H113": "C126 1.10", "Hf121": "O97 1.95, O100 2.20, Cl132 2.45, Cl133 2.47, Cl134 2.50, C124 2.70, C123 2.73", "C122": "H127 1.08, C123 1.36, C126 1.49", "C123": "H128 1.08, C122 1.36, C124 1.47, Hf121 2.73", "C124": "H129 1.08, C125 1.36, C123 1.47, Hf121 2.70", "C125": "H130 1.08, C124 1.36, C126 1.49", "C126": "H113 1.10, H131 1.10, C122 1.49, C125 1.49"}, "bader_charges_e": {"O97": -1.2, "H113": 0.05, "Hf121": 2.52, "C122": -0.04, "C123": -0.14, "C124": -0.15, "C125": -0.04, "C126": 0.0}, "gap_eV": {"r²SCAN+rVV10": 1.1, "HSE06-D3(BJ)": 2.3}, "dipole_e_Å": -0.27, "other_bonds_since_the_reactants": "O100–Hf121 formed"}, {"state": "the surface after the step", "is": "a minimum", "lengths_Å": {"Hf121–O97": 1.9}, "bonded_neighbours_Å": {"O97": "Cu81 1.84, Cu89 1.87, Hf121 1.90", "Hf121": "O97 1.90, O100 2.30, Cl132 2.34, Cl133 2.42, Cl134 2.44"}, "bader_charges_e": {"O97": -1.19, "Hf121": 2.47}, "gap_eV": {"r²SCAN+rVV10": 1.1, "HSE06-D3(BJ)": 2.31}, "band_edges_from_the_vacuum_eV": {"r²SCAN+rVV10": {"highest_filled": -5.0, "lowest_empty": -3.9}, "HSE06-D3(BJ)": {"highest_filled": -5.74, "lowest_empty": -3.44}}, "dipole_e_Å": -0.66, "other_bonds_since_the_reactants": "O100–Hf121 formed"}]}], "rates": {"about": "Rates are by transition-state theory, from each named method's energies on r²SCAN+rVV10's structures, with a value for each temperature. The spread is the range of the methods' logarithms. rev-vdW-DF2 and optB88-vdW are close kin, so their agreement shows little. Gases are ideal, with their translation, rigid rotation, symmetry number and spin. Calculated vibrations are r²SCAN+rVV10's harmonic ones, of the whole molecule and of the surface's light atoms that it engages. A small imaginary one counts as real, and any under 50 cm⁻¹ is raised to that. Estimated vibrations come from a rule of ours, which turns a gas's rigid motions into soft vibrations and is fitted to calculated ones, so their prefactors are only typical ones. On 919 calculated states, most of them outside that fit, it misses the free energy's thermal part by 12% on average (about 13-fold in a rate at 280 °C), and by far more with bulky ligands, so it's shifted to match a like calculated state where there is one. Every site is taken to cover 0.2 nm², to match the calculated one, to ignore its neighbours and to trap each molecule that strikes it while it's empty. Desorption follows from that by detailed balance. “At once” marks a constant over kT/h, about 10¹³ s⁻¹, where this theory fails and no spread is given. A reaction's rate is how fast an unreacted site is converted for good, if that were its only reaction. A product can fall back until its by-product leaves, or until a further step uses it up, which is assumed to take a second. Only the time that a site spends unreacted is counted, so a rate can exceed that step's. The rate includes the wait for a molecule, so it can't exceed the collisions, and methods that all reach that limit may still differ on the barrier. Tunnelling, other conformers and a weakly bound molecule's free gliding are left out, so the spread isn't the whole error. These are single steps on an ideal face, and not rates of growth.", "celsius": [150, 250, 350, 450], "gas_pressure_Pa": 10, "log10_collisions_with_a_site_per_second": [4.1, 4.1, 4.1, 4.0], "the_whole_molecule": {"vibrations": "calculated", "entropy_of_adsorption_J_per_mol_K_at_250_C_and_1_bar": -202, "desorption": {"log10_prefactor_per_second_at_250_C": 18.4, "log10_rate_constant_per_second": {"r²SCAN+rVV10": [1.9, 5.0, 7.2, 8.7], "rev-vdW-DF2": [7.0, 9.2, 10.7, 11.7], "optB88-vdW": [4.6, 7.3, 9.1, 10.3], "HSE06-D3(BJ)": [0.7, 4.1, 6.4, 8.0], "spread": [6.3, 5.1, 4.3, 3.7]}}, "log10_share_of_sites_taken_if_it_did_not_react": {"r²SCAN+rVV10": [0.0, -1.0, -3.1, -4.7], "rev-vdW-DF2": [-2.9, -5.1, -6.6, -7.7], "optB88-vdW": [-0.6, -3.2, -5.0, -6.3], "HSE06-D3(BJ)": [0.0, -0.3, -2.3, -4.0], "spread": [2.9, 4.8, 4.3, 3.7]}}, "reactions": [{"equation": "O–H* + HfCpCl₃ → O–Hf(C₅H₅)Cl₂* + HCl", "vibrations": "calculated", "over_its_transition_state_from_the_bound_molecule": {"log10_prefactor_per_second_at_250_C": 12.5, "log10_rate_constant_per_second": {"r²SCAN+rVV10": [4.8, 6.3, 7.3, 8.0], "rev-vdW-DF2": [5.9, 7.2, 8.1, 8.7], "optB88-vdW": [6.2, 7.4, 8.2, 8.8], "HSE06-D3(BJ)": [5.3, 6.7, 7.6, 8.3], "spread": [1.4, 1.1, 0.9, 0.8]}}, "log10_reverse_rate_constant_per_second": {"r²SCAN+rVV10": [7.4, 8.2, 8.8, 9.1], "rev-vdW-DF2": [6.4, 7.4, 8.0, 8.5], "optB88-vdW": [6.1, 7.1, 7.8, 8.3], "HSE06-D3(BJ)": [6.5, 7.4, 8.1, 8.5], "spread": [1.3, 1.1, 1.0, 0.8]}, "desorption_of_its_by_product": {"log10_prefactor_per_second_at_250_C": 15.4, "log10_rate_constant_per_second": {"r²SCAN+rVV10": [10.8, 11.7, 12.2, 12.6], "rev-vdW-DF2": [11.7, 12.4, 12.9, "at once"], "optB88-vdW": [11.9, 12.4, 12.8], "HSE06-D3(BJ)": [10.7, 12.2, 12.6]}}, "log10_chance_that_a_colliding_molecule_reacts_before_it_leaves": {"r²SCAN+rVV10": [0.0, 0.0, -0.2, -0.8], "rev-vdW-DF2": [-1.1, -2.0, -2.6, -3.0], "optB88-vdW": [0.0, -0.2, -0.9, -1.5], "HSE06-D3(BJ)": [0.0, 0.0, 0.0, -0.2], "spread": [1.1, 2.0, 2.6, 2.8]}, "log10_rate_per_site_per_second_if_it_were_the_only_reaction": {"r²SCAN+rVV10": [4.1, 4.1, 3.8, 3.3], "rev-vdW-DF2": [3.0, 2.1, 1.4, 1.0], "optB88-vdW": [4.1, 3.8, 3.2, 2.5], "HSE06-D3(BJ)": [4.1, 4.1, 4.0, 3.8], "spread": [1.1, 2.0, 2.6, 2.8]}}, {"equation": "HfCpCl₃ → Hf(C₅H₅)Cl₂* + Cl*", "note": "An approximate top stands in for its transition state, so its rate is rough. By r²SCAN+rVV10 at 250 °C its product mostly falls back, so its rate rests on the assumed further step, and would be higher if that is quicker.", "vibrations": "calculated and estimated", "over_its_transition_state_from_the_bound_molecule": {"log10_prefactor_per_second_at_250_C": 12.5, "log10_rate_constant_per_second": {"rev-vdW-DF2": [12.5, 12.5, 12.5, 12.5], "optB88-vdW": [12.2, 12.2, 12.3, 12.3], "HSE06-D3(BJ)": [11.7, 11.8]}}, "log10_rate_per_site_per_second_if_it_were_the_only_reaction": {"r²SCAN+rVV10": [3.9, 2.6, -0.1, -2.1], "rev-vdW-DF2": [0.8, -2.1, -4.1, -5.5], "optB88-vdW": [3.2, -0.1, -2.3, -4.0], "HSE06-D3(BJ)": [3.7, 2.9, 0.4, -1.6], "spread": [3.1, 5.0, 4.5, 3.9]}}, {"equation": "O–H* + HfCpCl₃ → O–HfCl₃* + CpH", "vibrations": "calculated and estimated", "over_its_transition_state_from_the_bound_molecule": {"log10_prefactor_per_second_at_250_C": 12.9, "log10_rate_constant_per_second": {"r²SCAN+rVV10": [2.3, 4.3, 5.7, 6.7], "rev-vdW-DF2": [2.9, 4.8, 6.1, 7.1], "optB88-vdW": [3.4, 5.2, 6.4, 7.3], "HSE06-D3(BJ)": [1.1, 3.3, 4.9, 6.0], "spread": [2.3, 1.9, 1.5, 1.3]}}, "log10_rate_per_site_per_second_if_it_were_the_only_reaction": {"r²SCAN+rVV10": [2.3, 3.3, 2.6, 2.0], "rev-vdW-DF2": [0.0, -0.3, -0.5, -0.6], "optB88-vdW": [2.7, 2.0, 1.4, 1.0], "HSE06-D3(BJ)": [1.1, 3.0, 2.5, 2.0], "spread": [2.7, 3.6, 3.1, 2.6]}}]}, "notes_on_the_results": {"doubts": ["The face has rearranged under the bound molecule, in that 1 of its Cu–O bonds parted. The binding includes that, and no barrier to it was searched for."]}, "run_times": ["placing of the adsorbate's starts, by geometry alone: 3 s on 4 vCPUs (Intel Xeon).", "relaxations with a learned potential, and not DFT, 2 runs (134 atoms): 2 to 37 s each on one shared H100.", "anneals by molecular dynamics, and relaxations with a learned potential, and not DFT, 4 runs (123 to 134 atoms): 21 to 41 s each on one shared H100.", "search for poses with the learned potential PET-MAD-S 1.6.0 and D3 (134 atoms): 1,017 s on 16 vCPUs (AMD EPYC).", "r²SCAN+rVV10 relaxation, with the learned potential PET-MAD choosing the steps, 20 runs (120 to 134 atoms): 49 to 528 s each on 16 vCPUs (AMD EPYC, Intel Xeon).", "r²SCAN+rVV10 single point, with a search for lower electronic states, 25 runs (120 to 134 atoms): 110 to 1,290 s each on 16 vCPUs (AMD EPYC, Intel Xeon).", "r²SCAN+rVV10 relaxation of a molecule in the DFT code, with the learned potential PET-MAD choosing the steps, 3 runs (2 to 14 atoms): 16 to 161 s each on 8 vCPUs (AMD EPYC, Intel Xeon).", "r²SCAN+rVV10 single point of a molecule in the DFT code, with a search for lower electronic states, 3 runs (2 to 14 atoms): 12 to 63 s each on 8 vCPUs (AMD EPYC).", "search for the step's paths with the learned potential PET-MAD and D3(BJ), 3 runs (134 atoms): 2,336 to 3,901 s each on 32 vCPUs (AMD EPYC, Intel Xeon).", "first guesses at the step's saddles with the learned potential PET-MAD and D3(BJ), 3 runs (134 atoms): 307 to 360 s each on 16 vCPUs (Intel Xeon).", "searches for saddles and their ends with a learned potential, and not DFT, 9 runs (134 atoms): 13 to 252 s each on one shared H100.", "turning groups about their bonds, with no energies, 3 runs: 2 s each on 4 vCPUs (AMD EPYC).", "checks of the proposed structures with the learned potential PET-MAD and D3(BJ), 3 runs (134 atoms): 319 to 761 s each on 8 vCPUs (AMD EPYC).", "r²SCAN+rVV10 search for saddles and their ends in the DFT code, with the learned potential PET-MAD choosing the steps, 3 runs (134 atoms): 1,277 to 3,397 s each on 32 vCPUs (AMD EPYC).", "rev-vdW-DF2 single point of a molecule in the DFT code, with a search for lower electronic states, 3 runs (2 to 14 atoms): 11 to 131 s each on 8 vCPUs (AMD EPYC, Intel Xeon).", "optB88-vdW single point of a molecule in the DFT code, with a search for lower electronic states, 3 runs (2 to 14 atoms): 11 to 129 s each on 8 vCPUs (AMD EPYC, Intel Xeon).", "HSE06-D3(BJ) single point of a molecule in the DFT code, with a search for lower electronic states (14 atoms): 14 s on one H100.", "rev-vdW-DF2 single point, with a search for lower electronic states, 6 runs (120 to 134 atoms): 61 to 216 s each on 16 vCPUs (AMD EPYC, Intel Xeon).", "optB88-vdW single point, with a search for lower electronic states, 6 runs (120 to 134 atoms): 51 to 179 s each on 16 vCPUs (AMD EPYC, Intel Xeon).", "HSE06-D3(BJ) single point, with a search for lower electronic states (120 atoms): 22 s on one H200.", "rev-vdW-DF2 single points on 3 structures in the DFT code, with a search for lower electronic states (134 atoms): 845 s on 16 vCPUs (Intel Xeon).", "optB88-vdW single points on 3 structures in the DFT code, with a search for lower electronic states (134 atoms): 453 s on 16 vCPUs (AMD EPYC).", "HSE06-D3(BJ) single points on 3 structures in the DFT code, with a search for lower electronic states (134 atoms): 3,929 s on 16 vCPUs (AMD EPYC).", "HSE06-D3(BJ) single point of a molecule in the DFT code, with a search for lower electronic states, 2 runs (2 to 11 atoms): 10 to 66 s each on 8 vCPUs (AMD EPYC, Intel Xeon).", "rev-vdW-DF2 single points on 4 structures in the DFT code, with a search for lower electronic states, 2 runs (134 atoms): 839 to 996 s each on 16 vCPUs (Intel Xeon).", "optB88-vdW single points on 4 structures in the DFT code, with a search for lower electronic states, 2 runs (134 atoms): 319 to 1,021 s each on 16 vCPUs (AMD EPYC, Intel Xeon).", "HSE06-D3(BJ) single points on 4 structures in the DFT code, with a search for lower electronic states (134 atoms): 123 s on one H100.", "HSE06-D3(BJ) single points on 4 structures in the DFT code, with a search for lower electronic states (134 atoms): 4,251 s on 16 vCPUs (Intel Xeon).", "r²SCAN+rVV10 force constants by finite differences in the DFT code, 23 runs (120 to 134 atoms): 320 to 2,514 s each on 16 vCPUs (AMD EPYC, Intel Xeon).", "r²SCAN+rVV10 force constants by finite differences in the DFT code, 2 runs (2 to 14 atoms): 91 to 839 s each on 8 vCPUs (Intel Xeon).", "HSE06-D3(BJ) single point, with a search for lower electronic states, 5 runs (134 atoms): 636 to 2,677 s each on 16 vCPUs (AMD EPYC, Intel Xeon)."]}